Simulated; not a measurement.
{"material": "amorphous SiO₂/largely crystalline HfO₂ with an oxide layer of Ga", "family": "dipole layers between amorphous silica and largely crystalline hafnia", "design": {"dopant": "Ga", "codopant": null, "share": 50}, "added_cations_1e14_per_cm2": {"Ga": 7.26}, "method": "Learned potentials made this structure. NEP89 quenched the two films, and PET-MAD relaxed them, and then, with every mass set to 25 u, melted the middle of the stack at 5000 K, held it at 3200 K for 4.5 ps, cooled it to 1400 K in 9 ps and then to 100 K, and relaxed it. r²SCAN at 500 eV (PAW, Γ point, dipole correction) then relaxed it for up to 12 steps, towards 0.12 eV/Å. Atoms tagged 0 stayed where the potentials put them, and those tagged 2 moved as one body. The undoped stacks' and crystalline oxides' values were calculated beforehand in the DFT code, with the same PAW files. A threshold shift is the vacuum step of a blank, which is the same stack with a layer of HfO₂, less this stack's.", "check_against_measurements": "This method missed its check: for six elements, differences between mean shifts were 0.32 V off, where 0.25 was allowed and predicting no change gives 0.44. That supports a large change's direction, and not its size. The other quantities are unchecked. No measured shift was compared for Ga.", "limits": "There is no silicon channel, gate metal or fixed charge, and the layer was put at the interface by hand. The potentials have no explicit long-range electrostatics. PET-MAD's energies favour large dipoles more than r²SCAN's do, so it probably exaggerates differences between layers. The slab's free faces can set its gap. The melt's height is fixed by an assumed volume for each oxide, which the added thickness mostly repeats.", "note": "This is one small glass. Its step scatters from glass to glass by 0.6 to 1.2 V, depending on the layer, so only the mean of many is a prediction. A state's shares are as the DFT code divides it among the atoms, and another division would give other shares.", "zero_of_the_shifts": "The blank only adds HfO₂ to HfO₂, which should shift nothing, yet its vacuum step lies 0.26 ± 0.05 V from that of the stack with no layer, for an unknown cause. So the zero of these shifts is unsure by about that much, and those from the blank were mostly more negative than the measured ones.", "threshold_shift_of_all_cells_V": {"mean": 0.137, "standard_error": 0.067, "cells": 128, "mean_from_the_stack_with_no_layer": 0.402}, "r2SCAN": {"vacuum_step_hafnia_less_silica_eV": -0.106, "slab_gap_eV": 3.377, "highest_filled_state_shares": {"Si": 0.0, "O": 0.95, "Hf": 0.05, "Ga": 0.0}, "lowest_empty_state_shares": {"Si": 0.03, "O": 0.56, "Hf": 0.04, "Ga": 0.37}, "threshold_shift_V": -0.29, "largest_force_left_eV_per_angstrom": 0.113, "dopants": {"Ga": {"effective_coordination_number": 3.76, "oxygen_bond_angstrom": 1.851, "share_of_its_oxygens_on_Si": 0.43, "share_of_its_oxygens_on_Hf": 0.57}}, "Si_O_Si_bridges": 43, "oxygens_on_one_Si": 10, "O_O_bonds": 0}, "structure_from_the_learned_potentials": {"cell_angstrom": [10.5, 10.5, 30.0], "elements": "Si O O Si Si Si Si O O Si Si O Si O O O O O O Si O O Si O O O O Si O Si O Si O O O O O O Si O O O Si O Si O Si Si O Si O Si Si O O Si O O O O O O O Si O Si O O O O O O O O O O Hf O O O O O O Hf Hf O Hf Hf Hf Hf O Hf O O Hf Hf Hf O O O O O O Hf Hf O O O O O O O Hf O O Hf O O O O O Hf O Hf O O O O O O O Hf O Hf O Hf Hf O O O Hf O Hf Hf Ga Ga Ga Ga Ga Ga Ga O O O O Ga O O O O O O O O", "tags": "11100111110010101000110110011010100010101011100001110010100110110111010111121121121111111211121121112122112111212211122121112212122112112111221111111111111111111111", "positions_angstrom": [[9.368, 1.502, 13.455], [4.239, 4.17, 10.855], [3.996, 5.84, 12.657], [3.596, 3.694, 6.857], [5.059, 10.08, 8.677], [7.047, 3.39, 12.842], [3.118, 4.83, 11.767], [9.035, 0.516, 12.235], [0.383, 2.071, 13.308], [1.717, 9.268, 12.742], [6.963, 6.134, 8.444], [6.933, 4.547, 8.735], [9.486, 9.746, 11.336], [4.485, 0.013, 5.467], [5.827, 2.486, 13.347], [4.47, 0.942, 7.981], [2.21, 10.46, 11.784], [0.477, 1.61, 8.124], [4.698, 9.013, 7.529], [1.615, 8.083, 7.316], [2.323, 3.669, 12.558], [10.24, 5.869, 9.584], [4.222, 6.594, 6.81], [10.452, 4.05, 11.526], [7.398, 3.551, 11.241], [10.227, 4.294, 7.466], [6.672, 10.283, 8.844], [4.399, 7.404, 12.956], [4.734, 0.187, 12.352], [5.058, 1.201, 6.464], [6.71, 4.864, 13.607], [3.952, 9.093, 6.066], [10.007, 10.363, 9.944], [4.401, 7.62, 5.529], [2.312, 8.982, 6.107], [0.42, 6.954, 7.244], [1.299, 9.608, 14.338], [8.428, 6.353, 7.742], [4.256, 2.962, 9.785], [5.656, 6.439, 7.552], [3.004, 8.237, 12.797], [4.059, 3.789, 8.405], [3.672, 0.345, 11.165], [3.364, 1.756, 10.402], [7.107, 3.206, 9.659], [4.502, 2.638, 6.013], [7.608, 0.792, 7.945], [0.862, 3.185, 7.941], [8.03, 2.126, 8.816], [7.152, 7.592, 11.235], [0.216, 8.905, 12.126], [0.725, 4.874, 10.37], [9.959, 5.845, 7.983], [2.048, 3.235, 6.841], [8.13, 8.888, 11.121], [10.395, 0.1, 8.378], [6.795, 7.077, 9.75], [1.39, 3.783, 9.368], [3.802, 5.15, 6.209], [4.236, 9.804, 10.028], [5.606, 5.323, 16.331], [8.996, 0.065, 7.516], [3.727, 4.005, 14.795], [0.009, 5.614, 15.214], [0.916, 9.347, 8.117], [0.742, 3.581, 12.876], [5.741, 2.368, 9.766], [5.707, 7.836, 12.064], [6.688, 1.162, 6.629], [1.978, 5.7, 10.997], [2.917, 7.122, 7.725], [4.896, 7.057, 14.479], [3.609, 7.891, 20.936], [1.439, 1.159, 20.227], [9.154, 6.635, 17.972], [6.946, 0.418, 24.533], [7.507, 5.766, 17.163], [9.206, 0.618, 14.785], [8.876, 6.194, 22.893], [9.134, 4.446, 19.929], [3.404, 6.239, 17.398], [10.14, 4.154, 22.152], [8.518, 8.309, 14.016], [8.07, 3.083, 18.856], [2.578, 7.466, 19.063], [9.361, 7.636, 20.717], [4.62, 1.131, 18.956], [5.414, 7.423, 20.052], [10.497, 2.543, 20.94], [5.474, 5.994, 23.403], [8.143, 1.364, 17.447], [5.73, 2.528, 21.654], [3.993, 9.03, 15.876], [3.786, 9.586, 23.361], [7.493, 0.108, 19.872], [0.011, 6.08, 21.523], [7.812, 7.772, 22.187], [4.133, 0.252, 20.597], [1.448, 8.529, 17.444], [4.215, 2.962, 20.011], [6.858, 4.996, 24.377], [0.789, 6.369, 19.376], [0.578, 7.695, 22.657], [5.706, 10.037, 23.343], [4.866, 7.484, 16.705], [6.848, 8.731, 20.549], [7.62, 2.861, 22.443], [6.294, 6.376, 21.574], [5.273, 2.259, 17.047], [0.562, 7.065, 14.81], [2.198, 2.657, 22.278], [4.263, 8.402, 18.529], [2.95, 0.729, 22.106], [6.272, 8.065, 23.513], [6.504, 4.343, 18.563], [10.441, 4.812, 18.363], [3.916, 5.671, 19.787], [6.591, 0.45, 21.726], [4.832, 4.281, 22.38], [9.299, 9.825, 19.448], [3.72, 6.726, 23.905], [2.972, 4.19, 21.257], [1.46, 3.824, 19.81], [10.178, 8.234, 18.61], [8.755, 9.452, 22.804], [10.099, 0.986, 22.248], [9.338, 9.25, 16.485], [9.111, 2.581, 24.482], [6.136, 10.384, 18.283], [2.047, 5.82, 21.871], [4.666, 1.472, 22.929], [1.619, 1.999, 18.432], [8.413, 2.807, 13.499], [8.388, 1.11, 23.364], [3.0, 3.285, 17.551], [10.46, 9.458, 21.518], [8.512, 4.237, 23.578], [10.268, 2.665, 18.478], [1.182, 8.733, 19.972], [8.765, 1.709, 20.263], [2.67, 7.853, 22.661], [1.665, 9.784, 22.409], [4.517, 4.642, 18.153], [2.386, 9.98, 16.245], [5.064, 5.122, 14.529], [8.032, 6.393, 13.74], [3.746, 2.656, 15.928], [5.072, 0.926, 13.928], [9.598, 0.687, 16.57], [7.602, 9.103, 15.393], [6.491, 0.947, 16.745], [6.889, 7.664, 16.191], [6.434, 0.061, 15.144], [8.027, 6.458, 11.975], [8.822, 5.77, 15.252], [10.207, 8.633, 14.807], [0.672, 5.06, 16.547], [6.43, 1.964, 19.719], [3.575, 1.052, 15.058], [0.856, 0.931, 16.79], [3.069, 0.564, 17.846], [0.3, 4.604, 14.008], [8.695, 4.164, 17.256], [6.116, 6.74, 18.368]]}, "structure_after_r2SCAN": {"cell_angstrom": [10.5, 10.5, 30.0], "elements": "Si O O Si Si Si Si O O Si Si O Si O O O O O O Si O O Si O O O O Si O Si O Si O O O O O O Si O O O Si O Si O Si Si O Si O Si Si O O Si O O O O O O O Si O Si O O O O O O O O O O Hf O O O O O O Hf Hf O Hf Hf Hf Hf O Hf O O Hf Hf Hf O O O O O O Hf Hf O O O O O O O Hf O O Hf O O O O O Hf O Hf O O O O O O O Hf O Hf O Hf Hf O O O Hf O Hf Hf Ga Ga Ga Ga Ga Ga Ga O O O O Ga O O O O O O O O", "tags": "11100111110010101000110110011010100010101011100001110010100110110111010111121121121111111211121121112122112111212211122121112212122112112111221111111111111111111111", "positions_angstrom": [[9.531, 1.611, 13.416], [4.366, 4.266, 10.83], [4.166, 6.043, 12.522], [3.596, 3.694, 6.857], [5.059, 10.08, 8.677], [7.244, 3.566, 12.827], [3.268, 4.986, 11.728], [9.142, 0.567, 12.266], [0.557, 2.13, 13.22], [1.87, 9.402, 12.735], [6.963, 6.134, 8.444], [6.933, 4.547, 8.735], [9.622, 9.816, 11.351], [4.485, 0.013, 5.467], [5.995, 2.71, 13.345], [4.47, 0.942, 7.981], [2.339, 10.639, 11.838], [0.477, 1.61, 8.124], [4.698, 9.013, 7.529], [1.615, 8.083, 7.316], [2.501, 3.85, 12.591], [10.281, 5.878, 9.577], [4.222, 6.594, 6.81], [10.606, 4.235, 11.632], [7.526, 3.643, 11.205], [10.227, 4.294, 7.466], [6.672, 10.283, 8.844], [4.563, 7.579, 12.871], [4.897, 0.369, 12.327], [5.058, 1.201, 6.464], [6.996, 5.041, 13.604], [3.952, 9.093, 6.066], [10.093, 10.457, 9.956], [4.401, 7.62, 5.529], [2.312, 8.982, 6.107], [0.42, 6.954, 7.244], [1.527, 9.787, 14.333], [8.428, 6.353, 7.742], [4.322, 3.032, 9.8], [5.656, 6.439, 7.552], [3.169, 8.402, 12.735], [4.059, 3.789, 8.405], [3.781, 0.467, 11.18], [3.411, 1.853, 10.406], [7.151, 3.226, 9.666], [4.502, 2.638, 6.013], [7.608, 0.792, 7.945], [0.862, 3.185, 7.941], [8.03, 2.126, 8.816], [7.273, 7.7, 11.174], [0.4, 9.018, 12.077], [0.821, 4.935, 10.364], [9.959, 5.845, 7.983], [2.048, 3.235, 6.841], [8.27, 8.974, 11.058], [10.395, 0.1, 8.378], [6.857, 7.11, 9.731], [1.39, 3.783, 9.368], [3.802, 5.15, 6.209], [4.261, 9.868, 10.054], [5.957, 5.689, 16.29], [8.996, 0.065, 7.516], [3.966, 4.382, 14.8], [0.328, 5.782, 15.145], [0.916, 9.347, 8.117], [0.932, 3.67, 12.92], [5.788, 2.394, 9.805], [5.86, 8.035, 11.979], [6.688, 1.162, 6.629], [2.114, 5.769, 10.886], [2.917, 7.122, 7.725], [5.119, 7.273, 14.379], [4.025, 8.519, 20.852], [1.764, 1.634, 20.173], [9.49, 7.035, 17.97], [7.366, 0.997, 24.457], [7.874, 6.184, 17.1], [9.35, 0.8, 14.804], [9.295, 6.773, 22.816], [9.535, 4.799, 19.861], [3.751, 6.62, 17.363], [10.56, 4.733, 22.075], [8.915, 8.528, 13.949], [8.475, 3.486, 18.728], [2.95, 7.961, 19.016], [9.762, 8.193, 20.643], [4.981, 1.816, 18.764], [5.796, 7.968, 19.958], [10.858, 3.115, 20.851], [5.893, 6.574, 23.326], [8.521, 1.682, 17.384], [6.15, 3.08, 21.553], [4.266, 9.335, 15.687], [4.206, 10.165, 23.284], [7.848, 0.605, 19.76], [0.435, 6.669, 21.487], [8.232, 8.352, 22.11], [4.535, 1.007, 20.47], [1.787, 8.884, 17.365], [4.731, 3.658, 19.942], [7.278, 5.575, 24.3], [1.149, 6.848, 19.355], [0.998, 8.274, 22.58], [6.126, 10.616, 23.266], [5.181, 7.845, 16.574], [7.236, 9.272, 20.47], [8.039, 3.44, 22.367], [6.698, 6.959, 21.492], [5.776, 2.651, 16.814], [0.868, 7.146, 14.478], [2.617, 3.236, 22.201], [4.611, 8.833, 18.37], [3.37, 1.308, 22.029], [6.691, 8.644, 23.436], [6.939, 4.814, 18.503], [10.829, 5.275, 18.33], [4.316, 6.262, 19.774], [7.011, 1.029, 21.649], [5.251, 4.86, 22.303], [9.641, 10.308, 19.255], [4.139, 7.305, 23.828], [3.398, 4.766, 21.208], [1.882, 4.296, 19.706], [10.516, 8.664, 18.565], [9.174, 10.031, 22.728], [10.518, 1.565, 22.172], [9.732, 9.467, 16.454], [9.53, 3.16, 24.406], [6.415, 10.879, 18.229], [2.466, 6.399, 21.794], [5.086, 2.051, 22.853], [1.959, 2.372, 18.364], [8.604, 2.929, 13.439], [8.808, 1.689, 23.287], [3.591, 3.512, 17.647], [10.89, 10.064, 21.428], [8.932, 4.816, 23.501], [10.66, 3.114, 18.379], [1.556, 9.25, 19.885], [9.163, 2.159, 20.176], [3.089, 8.432, 22.584], [2.084, 10.363, 22.332], [4.944, 5.145, 18.203], [2.741, 10.353, 16.208], [5.39, 5.384, 14.53], [8.356, 6.661, 13.687], [4.167, 3.008, 15.876], [5.287, 1.122, 13.887], [9.954, 0.914, 16.544], [7.978, 9.461, 15.207], [6.889, 1.248, 16.624], [7.216, 8.03, 16.031], [6.692, 0.32, 15.052], [8.165, 6.6, 11.94], [9.152, 6.065, 15.2], [10.578, 8.707, 14.874], [1.07, 5.512, 16.523], [6.826, 2.464, 19.6], [3.843, 1.394, 15.046], [1.183, 1.29, 16.722], [3.424, 0.913, 17.802], [0.509, 4.508, 14.204], [9.099, 4.594, 17.176], [6.446, 7.175, 18.28]]}, "run_times": ["melt and quench of 2 cells with the learned potential PET-MAD, 64 runs (164 atoms): 2,658 to 6,344 s each on 4 vCPUs (AMD EPYC, Intel Xeon).", "r²SCAN relaxation, 128 runs (164 atoms): 89 to 1,094 s each on 16 vCPUs (AMD EPYC, Intel Xeon).", "HSE06 single point, 4 runs (164 atoms): 358 to 728 s each on 16 vCPUs (AMD EPYC, Intel Xeon)."]}